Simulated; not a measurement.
{"formula": "Rb4PaF10", "space_group": "C2/m", "property": "effective masses", "method": {"name": "r²SCAN without spin–orbit coupling or phonons, as the bare bands' conductivity masses, averaged over each edge's carriers at 300 K", "program": "The DFT code and BoltzTraP2 26.3.1"}, "notes": ["A carrier's mass is the harmonic mean over directions.", "The distance to the next band is the least at one k-point, among the states within 0.1 eV of the edge.", "A density-of-states mass is that of one band with both spins which would hold as many carriers.", "The moments are held in their order, which a real crystal may have lost at 300 K. Another order, even of nearly the same energy, can halve or double a heavy mass.", "Values are capped at 50 mₑ. A heavier mass is only rough, and the interpolation's noise can make it far too light.", "In reality an actinide's 5f bands are much changed by spin–orbit coupling and by correlation, which are left out, so the figures for any edge that is made of them are only a rough guide.", "Coordinates of k are in the reciprocal axes of the conventional cell.", "The remaining notes are on the crystal's structure and ground state.", "Few compounds of Pa have been made, so a missing competing phase is likelier than usual.", "Where the moments lie on non-metals, the gap in r²SCAN can be far narrower than a hybrid functional's.", "r²SCAN can choose the wrong magnetic order, or give one to a crystal that really has none."], "caution": "Some of these results are doubtful; see the notes after them.", "values": {"electron_mass_mₑ": 12, "electron_masses_by_direction_mₑ": {"along b": 4.2, "at 8° from a": "over 50", "at 8° from the normal to the ab plane": "over 50"}, "electron_density_of_states_mass_mₑ": 11, "effective_density_of_conduction_states_at_300_K_per_cm3": 8.7e+20, "conduction_bottom_at": "zone-boundary point k = (0.5, 0.5, 0)", "distance_to_the_next_conduction_band_of_its_spin_eV": 2.9, "distance_to_the_conduction_bottom_of_the_other_spin_eV": 2.99, "hole_mass_mₑ": 19, "hole_masses_by_direction_mₑ": {"along b": 6.9, "at 6° from c": "over 50", "at 6° from the normal to the bc plane": "over 50"}, "hole_density_of_states_mass_mₑ": 16, "effective_density_of_valence_states_at_300_K_per_cm3": 1.6e+21, "valence_top_at": "zone-boundary point k = (1, 0, −0.5)", "distance_to_the_next_valence_band_of_its_spin_eV": 0.02, "distance_to_the_valence_top_of_the_other_spin_eV": 0.0}, "structure": {"cell": {"a": 13.986, "b": 6.019, "c": 9.731, "beta": 132.99}, "sites": [["Rb", "4i", 0.2211, 0, 0.836], ["Rb", "4i", 0.3911, 0, 0.5899], ["Pa", "2a", 0, 0, 0], ["F", "4h", 0, 0.1665, 0.5], ["F", "8j", 0.0754, 0.2125, 0.9067], ["F", "8j", 0.1615, 0.2098, 0.2396]], "relaxed_in": "r²SCAN", "starting_structure": "a calculated one from the Alexandria database"}, "ground_state": {"method": "r²SCAN", "program": "dft", "energy_above_hull_meV_per_atom": 21, "magnetic_order": "ferromagnetic", "kind_of_order_is_decided_in_this_method": false}, "notes_on_the_results": {"notes": ["Electrons, whose edge lies at the zone-boundary point k = (0.5, 0.5, 0): 4.15 mₑ along b, 5700 at 8° from a and 27000 at 8° from the normal to the ab plane, with a harmonic mean of 12.4. Their density-of-states mass, that of one band with both spins which would hold as many carriers as all their valleys do, is 10.6 mₑ. At the edge's own wavevector, the next band of its spin lies 3.00 eV higher. Among the states within 0.1 eV of the edge, that vertical distance falls to about 2.90 eV. The other spin's edge lies about 2.99 eV higher.", "Holes, whose edge lies at the zone-boundary point k = (1, 0, −0.5): 6.94 mₑ along b, 110 at 6° from c and 550 at 6° from the normal to the bc plane, with a harmonic mean of 19.3. Their density-of-states mass, that of one band with both spins which would hold as many carriers as all their valleys do, is 15.7 mₑ. At the edge's own wavevector, the next band of its spin lies 0.09 eV lower. Among the states within 0.1 eV of the edge, that vertical distance falls to about 0.02 eV. The other spin's edge lies at about the same level.", "The gap of these bands, 2.05 eV, is well under HSE06's, 3.91, so their edges may be other states than the real ones, or have other shapes.", "The remaining notes are on the crystal's structure and ground state.", "The crystal's relaxation began in space group I4/m with 15 atoms in the primitive cell, and didn't keep that symmetry.", "The magnetic order is undecided, since the lowest states are too close to rank with confidence.", "The gap depends on the order: in r²SCAN and on the same k-points, another state, with opposed spins and no net moment, has a gap that is 0.06 eV wider."], "on_the_method": {"known_error": "We have no test on magnets or on bands as narrow as its electrons' and holes', whose masses depend strongly on the functional, and whose real carriers often hop as small polarons."}}, "run_times": {"this_property": ["r²SCAN single point with band energies, 5 runs (15 atoms, 144 k-points, spin-polarised): from 10 s (bands at 1 k-point) to 46 s (bands at 320 k-points) on 16 vCPUs, summing to 2.5 min.", "BoltzTraP2, band interpolation and Boltzmann transport (15 atoms, 13 bands, 368 irreducible k-points): 7 s on 4 vCPUs (Intel Xeon).", "Together these used 40 vCPU-minutes."]}}